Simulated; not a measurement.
{"subject": "Diffusion of one Co adatom on one layer of pseudomorphic Ir on Ru(0001)", "series": ["Adatoms on one layer of pseudomorphic Ir on Ru(0001), in which the adatom changes", "Co adatoms on Ru(0001), with a pseudomorphic cap beneath them, in which the cap changes"], "substrate": "The cell has Ir₁₆Ru₄₈ and one adatom, in 10.79 × 10.79 Å at 60°, and is 21.9 Å high. It was cut from the hcp crystal (a = 2.697 Å in r²SCAN+rVV10, and r²SCAN+rVV10's c/a of 1.577), with close-packed rows along x, and its lowest 32 atoms are held. The added element's arrangement is a chosen model, begun on the sites that continue the metal's own stacking, and wasn't compared with others, such as mixed, clustered or misfitted ones. The clean slab was relaxed in each semilocal method, also from one random shake, which found nothing lower by over 0.02 eV. No other reconstruction was tried, whatever the real face does.", "method": {"r²SCAN+rVV10": "Plane-wave PAW in the DFT code, with a cutoff of 570 eV (the middle of a smooth one), 3 × 3 k-points centred on Γ, Gaussian smearing of 0.15 eV extrapolated to zero, and a dipole correction. Spin is collinear, with a free moment. Each site and saddle is converged to 0.03 eV/Å on DFT's own forces, and each saddle's DFT curvature along its path is negative or nearly zero, unless a doubt says otherwise. Forces had an SCF tolerance of 1e-6 eV an atom, which is looser than the default. Each energy had the default, and the program's search for lower electronic states.", "PBEsol": "Converged in the same way at its own lattice constant (-0.2%), with a cutoff of 420 eV. Its points began at r²SCAN+rVV10's, and it had no search of its own for other sites or paths.", "RPBE": "Converged in the same way at its own lattice constant (+1.4%), with a cutoff of 420 eV. Its points began at r²SCAN+rVV10's, and it had no search of its own for other sites or paths.", "search": "The learned potential PET-OMat-S v1.0.0, corrected to this case's 11 r²SCAN+rVV10 points, proposed the structures. From 6 unlike places it found 2 sites and traced 2 paths between sites, and 4 exchanges with one surface atom, of which DFT followed the lowest if it came within about 0.6 eV of the hops. Every energy here is DFT's, but which sites a saddle joins, and the stability of each point in other directions, rest on that corrected potential. An exchange that DFT didn't follow can still end far below the adatom's lowest site.", "left_out": "The energies have no zero-point or thermal part, and no spin–orbit coupling. The cell is neutral, and the surface has no defects but those named."}, "known_errors": ["No measurement on a strained, capped, alloyed or partly covered metal was compared. Against 87 measured barriers on flat faces, mostly of metals, r²SCAN+rVV10's median error is 26% (0.08 eV), more often too high than too low, which misses our mark of 20%. Between cases that share an adatom or a substrate and differ by over 0.1 eV, it has the right order in 169 of 186 pairs, with a mean error of 47% of the mean difference. The measurements have errors too, and those of different laboratories sometimes differ severalfold. On the 67 that all three have, the median errors are 25% in r²SCAN+rVV10, 26% in PBEsol and 19% in RPBE.", "Against 26 measured adsorption energies of metal atoms, nearly all on metals, r²SCAN+rVV10's median error is 26% (0.53 eV; always guessing the measured median gives 15%), and it binds too strongly in 21. That misses our mark of 10%.", "A harder search from other starts, begun on another potential, was made for 24 random cases of this sort. It changed none of 31 barriers by over 0.03 eV, and 2 more had a value in only one of the searches. Rearranged structures are only met by chance, and it met one over 0.1 eV below the usual search's lowest in 1 of those cases. In one its lowest site was 1.6 eV (20%) higher.", "In 15 random cases on flat metals, two more layers with a finer k-mesh and more vacuum changed barriers by a mean of 0.01 eV (2% of their mean size) and at most 0.03 eV, and adsorption energies by a mean of 0.04 eV (1% or less of their mean size) and at most 0.14 eV. In 1 case the larger cell gave no barrier. In one more the two cells' lowest sites were unlike structures, 2.8 eV apart.", "In 11 random cases on flat metals, a wider cell changed barriers by a mean of 0.01 eV (3% of their mean size) and at most 0.07 eV, and adsorption energies by a mean of 0.04 eV (1% of their mean size) and at most 0.11 eV. In one more the two cells' lowest sites were unlike structures, 1.1 eV apart."], "meanings": "An adsorption energy is from the clean slab and the free atom, and is negative where the atom binds. A barrier for hopping is the highest saddle on the lowest route that was found from the adatom's lowest site to a copy of it, less that site's energy. A structure counts as rearranged, and not as a site, if an atom of the slab has left its place, or if the adatom lies over 2 Å below where it would touch the slab from above (by covalent radii).", "energies_eV": {"barrier for hopping, in the easiest direction": {"r²SCAN+rVV10": 0.18, "PBEsol": 0.3, "RPBE": 0.225}, "adsorption energy": {"r²SCAN+rVV10": -3.995, "PBEsol": -4.593, "RPBE": -3.392}}, "agreement_between_methods": ["The barrier for hopping spans 0.120 eV among these 3 methods, or 51% of their mean size.", "The adsorption energy spans 1.201 eV among these 3 methods, or 30% of their mean size.", "They agree on the sign of each energy that more than one of them gives."], "rates_per_second": {"about": "At 25, 100, 250 and 400 °C, for crossing one copy of that saddle from the site that its barrier counts from, by transition-state theory with no tunnelling or recrossing. Every method takes r²SCAN+rVV10's prefactors, which treat the adatom alone, on a held slab, as a quantum harmonic oscillator. The prefactors haven't been checked against measurements, and an error of 0.1 eV in a barrier changes a rate 49-fold at 25 °C and 5.6-fold at 400 °C.", "hopping, in the easiest direction": {"prefactor": "2.2e12, 2.2e12, 2.2e12, 2.2e12 (from vibrations of 3.0, 3.0 and 6.5 THz at the site, and 4.1 and 6.6 THz across the saddle)", "r²SCAN+rVV10": "2.0e9, 8.3e9, 4.1e10, 1.0e11", "PBEsol": "1.9e7, 2.0e8, 2.9e9, 1.3e10", "RPBE": "3.5e8, 2.0e9, 1.5e10, 4.6e10", "fastest_over_slowest": "1.1e2, 42, 14, 7.9"}}, "routes_in_r²SCAN+rVV10": {"barrier for hopping, in the easiest direction": "Routes of this height span the whole plane. On the corrected potential one of them has 2 moves, of 1.6 and 1.6 Å, and advances by (-2.7, 0.0) Å."}, "sites_and_saddles_in_r²SCAN+rVV10": {"lowest site": {"place": "an hcp hollow (above an atom of the second layer)", "nearest_neighbours_A": "3 Ir at 2.45", "height_over_the_clean_slab's_outermost_atom_A": 1.88, "most_displaced_atom_of_the_slab": "Ir, by 0.05 Å", "adatom's_Bader_charge_e": 0.47, "adatom's_Hirshfeld_moment_muB": 2.23, "cell's_moment_muB": 2.85, "change_in_the_work_function_eV": -0.66, "atoms_around_the_adatom_A": "Co 0.00 0.00 0.00; Ir 1.39 -0.80 -1.86; Ir -1.39 -0.80 -1.86; Ir 0.00 1.60 -1.86; Ir 0.00 -3.12 -1.87; Ir 2.71 1.56 -1.88; Ir -2.71 1.56 -1.88; Ru 0.00 0.00 -4.01"}, "saddle of the hop": {"energy_over_the_lowest_site_eV": 0.18, "place": "a bridge", "nearest_neighbours_A": "2 Ir at 2.39", "height_over_the_clean_slab's_outermost_atom_A": 1.94, "most_displaced_atom_of_the_slab": "Ir, by 0.06 Å", "adatom's_Bader_charge_e": 0.48, "adatom's_Hirshfeld_moment_muB": 2.26, "cell's_moment_muB": 2.75, "change_in_the_work_function_eV": -0.68, "adatom's_rough_share_of_the_motion_along_the_path": 0.98, "atoms_around_the_adatom_A": "Co 0.00 0.00 0.00; Ir 0.70 1.22 -1.94; Ir -0.71 -1.21 -1.94; Ir -2.01 1.16 -1.90; Ir 2.02 -1.17 -1.91; Ir -0.68 3.52 -1.93; Ir -3.38 -1.17 -1.93; Ir 3.39 1.17 -1.94; Ir 0.68 -3.52 -1.94; Ru 0.68 -0.39 -4.07"}, "other site 1": {"energy_over_the_lowest_site_eV": 0.042, "place": "an fcc hollow (above no atom of the second layer)", "nearest_neighbours_A": "3 Ir at 2.47", "height_over_the_clean_slab's_outermost_atom_A": 1.92, "most_displaced_atom_of_the_slab": "Ir, by 0.04 Å", "adatom's_Bader_charge_e": 0.47, "adatom's_Hirshfeld_moment_muB": 2.21, "cell's_moment_muB": 2.62, "change_in_the_work_function_eV": -0.69, "atoms_around_the_adatom_A": "Co 0.00 0.00 0.00; Ir -1.37 0.79 -1.89; Ir 1.37 0.79 -1.89; Ir 0.00 -1.59 -1.89; Ir -2.71 -1.56 -1.91; Ir 0.00 3.12 -1.91; Ir 2.71 -1.56 -1.91"}}, "clean_surface": {"work_function_eV": {"r²SCAN+rVV10": 5.51, "PBEsol": 5.52, "RPBE": 5.24}, "top_layer's_d_band_centre_from_the_Fermi_level_eV": {"r²SCAN+rVV10": {"Ir": -2.33}}}, "free_atom": {"moment_muB": {"r²SCAN+rVV10": 3.0, "PBEsol": 3.0, "RPBE": 3.0}}, "run_times": ["r²SCAN+rVV10 relaxation of a bulk metal in the DFT code (2 atoms): 12 s on 8 vCPUs (AMD EPYC).", "r²SCAN+rVV10 relaxation of a clean slab (64 atoms): 527 s on 16 vCPUs (AMD EPYC).", "search for sites and paths on the learned potential PET-OMat-S v1.0.0 (65 atoms): 91 s on 8 vCPUs (Intel Xeon).", "r²SCAN+rVV10 single points that steer the search in the DFT code, 2 runs (65 atoms): 815 to 928 s each on 16 vCPUs (Intel Xeon, Intel Xeon Platinum 8259CL).", "search for sites and paths on the learned potential PET-OMat-S v1.0.0, corrected to the DFT points so far, 2 runs (65 atoms): 102 to 143 s each on 8 vCPUs (AMD EPYC).", "r²SCAN+rVV10 points that settle a minimum, and its search for lower states, in the DFT code, 2 runs (65 atoms): 561 to 999 s each on 16 vCPUs (AMD EPYC, Intel Xeon 6975P-C).", "r²SCAN+rVV10 points that settle a saddle, and its search for lower states, in the DFT code (65 atoms): 2,299 s on 16 vCPUs (Intel Xeon 6975P-C).", "r²SCAN+rVV10 single point of a clean slab, with the search for lower states, in the DFT code (64 atoms): 527 s on 16 vCPUs (AMD EPYC).", "r²SCAN+rVV10 states of a free atom in the DFT code (1 atoms): 275 s on 8 vCPUs (AMD EPYC).", "r²SCAN+rVV10 single points for the adatom's vibrations in the DFT code, 2 runs (65 atoms): 1,310 to 2,476 s each on 16 vCPUs (AMD EPYC, Intel Xeon Platinum 8488C).", "PBEsol relaxation of a bulk metal in the DFT code (2 atoms): 8 s on 8 vCPUs (AMD EPYC).", "PBEsol relaxation of a clean slab, 2 runs (64 atoms): 15 to 178 s each on 16 vCPUs (AMD EPYC).", "PBEsol single point of a clean slab, with the search for lower states, in the DFT code (64 atoms): 186 s on 16 vCPUs (AMD EPYC).", "PBEsol states of a free atom in the DFT code (1 atoms): 26 s on 8 vCPUs (AMD EPYC).", "PBEsol points that settle a minimum, and its search for lower states, in the DFT code, 2 runs (65 atoms): 496 to 562 s each on 16 vCPUs (AMD EPYC, Intel Xeon 6975P-C).", "PBEsol points that settle a saddle, and its search for lower states, in the DFT code (65 atoms): 610 s on 16 vCPUs (AMD EPYC 9755).", "RPBE relaxation of a bulk metal in the DFT code (2 atoms): 8 s on 8 vCPUs (AMD EPYC).", "RPBE relaxation of a clean slab, 2 runs (64 atoms): 17 to 182 s each on 16 vCPUs (AMD EPYC).", "RPBE single point of a clean slab, with the search for lower states, in the DFT code (64 atoms): 224 s on 16 vCPUs (AMD EPYC).", "RPBE states of a free atom in the DFT code (1 atoms): 30 s on 8 vCPUs (AMD EPYC).", "RPBE points that settle a minimum, and its search for lower states, in the DFT code, 2 runs (65 atoms): 355 to 442 s each on 16 vCPUs (AMD EPYC 9755).", "RPBE points that settle a saddle, and its search for lower states, in the DFT code (65 atoms): 814 s on 16 vCPUs (AMD EPYC 9755)."]}